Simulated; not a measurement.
{"formula": "Sc3Si", "space_group": "Pnma", "property": "relaxed structure and formation energy", "method": {"name": "r²SCAN", "program": "dft", "known_error": "On alloys and other crystals with few anions or none in our tests, it missed measured formation enthalpies by 0.05 eV per atom and volumes by 1.5% on average. Its competing phases and elements may have used any of our builds. Put on one zero, their energies agreed within 0.13 meV per atom in nine of ten, but about one magnetic run in fifty ended in another state."}, "notes": ["A learned potential took the relaxation's first steps, and DFT finished it. No distortion of lower symmetry was looked for, except any that an order of spins or orbitals brings, so the crystal may be unstable against one.", "The hull is built from a list of measured and predicted phases of these elements, in the same method. Most of those were relaxed by a learned potential and then loosely by DFT, which in a few left the potential's cell as it was.", "In our tests the cohesive energies of 22 transition metals missed by 0.4 eV per atom on average, and a compound carries its elements' errors in proportion.", "The states at the Fermi level are averaged over about 0.1 eV.", "A label such as Sc1 counts that element's sites, in the structure's order.", "The formation energy is relative to hcp Sc (ferromagnetic in r²SCAN, unlike the real metal; the moments lower that metal by about 40 meV per Sc atom) and diamond Si.", "r²SCAN can give a metal moments that are too large, or that the real one lacks, and can choose the wrong order."], "caution": "Some of these results are doubtful; see the notes after them.", "structure": {"cell": {"a": 7.218, "b": 8.44, "c": 5.744}, "sites": [["Sc", "4c", 0.0319, 0.25, 0.117], ["Sc", "8d", 0.1759, 0.0536, 0.6531], ["Si", "4c", 0.3803, 0.25, 0.9339]], "relaxed_in": "r²SCAN", "before_relaxation": {"source": "a calculated one from the Alexandria database", "space_group": "Pnma", "cell": {"a": 7.22, "b": 8.458, "c": 5.695}, "sites": [["Sc", "4c", 0.0313, 0.25, 0.113], ["Sc", "8d", 0.1744, 0.0525, 0.6561], ["Si", "4c", 0.3825, 0.25, 0.9356]]}}, "values": {"formation_energy_eV_per_atom": -0.493, "energy_above_hull_meV_per_atom": 47, "cohesive_energy_eV_per_atom": 4.68, "band_gap_eV": 0.0, "states_at_fermi_level_per_eV_per_atom": 0.55, "unenhanced_sommerfeld_coefficient_mJ_per_K2_per_mol_of_atoms": 1.3, "density_g_per_cm3": 3.09, "volume_Å3_per_atom": 21.87, "magnetic_order": "antiferromagnetic", "kind_of_order_is_decided_in_this_method": true, "net_moment_μB_per_formula_unit": 0.0, "dimensions_of_bonding": 3, "is_polar": false, "nearest_neighbours_Å": {"Sc–Si": 2.73}, "neighbours": {"Sc1": "3 Si (1 at 2.73, 1 at 2.80 and 1 at 3.35 Å, the nearest two 136° apart) and 10 Sc at 3.25 to 3.65 Å", "Sc2": "3 Si (1 at 2.74, 1 at 2.75 and 1 at 2.88 Å) and 9 Sc at 3.20 to 3.65 Å", "Si": "9 Sc (8 at 2.73 to 2.88 and 1 at 3.35 Å)"}, "lowest_mixture_of_other_formulas": [{"formula": "Sc5Si3", "space_group": "P6_3/mcm", "share_of_atoms": 0.667, "formation_energy_eV_per_atom": -0.81, "structure_is_from": "the Materials Project"}, {"formula": "Sc", "share_of_atoms": 0.333}], "energy_above_that_mixture_meV_per_atom": 47}, "notes_on_the_results": {"notes": ["Another structure of this formula, one built by analogy with a form of Sc₃Sn, in space group P6_3/mmc, lies 75 meV per atom above the crystal.", "In its magnetic order, a distortion shifts atoms by up to 0.02 Å, which is averaged out in the structure that is given."]}, "run_times": {"relaxation_and_ground_state": ["The learned potential PET-MAD, first guess at the structure, which DFT may not use (16 atoms): 17 s on 4 vCPUs (AMD EPYC).", "r²SCAN single point, 2 runs (16 atoms): 17 s (120 k-points, light settings) and 22 s (24 k-points, spin-polarised) on 4 vCPUs (AMD EPYC).", "r²SCAN single point, 19 runs (spin-polarised): from 11 s (16 atoms, 120 k-points, light settings) to 3.1 min (32 atoms, 72 k-points, light settings) on 16 vCPUs (AMD EPYC), summing to 15 min.", "r²SCAN relaxation, 2 runs (spin-polarised): 27 s (16 atoms, 120 k-points, 6 steps) and 70 s (32 atoms, 72 k-points, 5 steps) on 16 vCPUs (AMD EPYC).", "r²SCAN single point with band energies (32 atoms, 144 k-points, bands at 96 k-points, spin-polarised): 2.7 min on 16 vCPUs (AMD EPYC).", "Together these used 5.1 vCPU-hours."]}}